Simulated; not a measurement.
{"formula": "CsNi2F6", "space_group": "Fd-3m", "property": "relaxed structure and formation energy", "method": {"name": "r²SCAN", "program": "dft", "known_error": "On oxides and halides in our tests, it missed measured formation enthalpies by 0.07 eV per atom and volumes by 1% on average. Its competing phases and elements may have used any of our builds. Put on one zero, their energies agreed within 0.13 meV per atom in nine of ten, but about one magnetic run in fifty ended in another state."}, "notes": ["A learned potential took the relaxation's first steps, and DFT finished it. No distortion of lower symmetry was looked for, except any that an order of spins or orbitals brings, so the crystal may be unstable against one.", "The hull is built from a list of measured and predicted phases of these elements, in the same method. Most of those were relaxed by a learned potential and then loosely by DFT, which in a few left the potential's cell as it was.", "In our tests the cohesive energies of 22 transition metals missed by 0.4 eV per atom on average, and a compound carries its elements' errors in proportion.", "The states at the Fermi level are averaged over about 0.1 eV.", "The formation energy is relative to bcc Cs, ferromagnetic fcc Ni and F₂ molecules.", "The relaxed crystal is itself among the listed phases, one from the Materials Project.", "Without a U, r²SCAN can turn an insulating oxide or halide with moments into a metal.", "r²SCAN can give a metal moments that are too large, or that the real one lacks, and can choose the wrong order."], "values": {"formation_energy_eV_per_atom": -2.403, "energy_above_hull_meV_per_atom": 0, "cohesive_energy_eV_per_atom": 4.1, "band_gap_eV": 0.0, "states_at_fermi_level_per_eV_per_atom": 0.17, "unenhanced_sommerfeld_coefficient_mJ_per_K2_per_mol_of_atoms": 0.4, "density_g_per_cm3": 4.68, "volume_Å3_per_atom": 14.37, "magnetic_order": "ferromagnetic", "kind_of_order_is_decided_in_this_method": true, "net_moment_μB_per_formula_unit": 3.0, "dimensions_of_bonding": 3, "is_polar": false, "nearest_neighbours_Å": {"Ni–F": 1.92, "Cs–F": 3.1}, "neighbours": {"Cs": "18 F (6 at 3.10 and 12 at 3.62 Å)", "Ni": "6 F at 1.92 Å [NiF₆ octahedron]", "F": "2 Ni at 1.92 Å (138° apart) and 3 Cs (1 at 3.10 and 2 at 3.62 Å)"}, "shortest_distances_of_other_pairs_Å": {"Ni–Ni": 3.58}, "lowest_mixture_of_other_formulas": [{"formula": "NiF2", "space_group": "P4_2/mnm", "share_of_atoms": 0.5, "formation_energy_eV_per_atom": -2.256, "structure_is_from": "the Materials Project"}, {"formula": "Cs2NiF6", "space_group": "Fm-3m", "share_of_atoms": 0.5, "formation_energy_eV_per_atom": -2.504, "structure_is_from": "the Materials Project"}], "energy_above_that_mixture_meV_per_atom": -23}, "structure": {"origin_choice": 2, "cell": {"a": 10.114}, "sites": [["Cs", "8a", 0.125, 0.125, 0.125], ["Ni", "16d", 0.5, 0.5, 0.5], ["F", "48f", 0.4319, 0.125, 0.125]], "relaxed_in": "r²SCAN", "before_relaxation": {"source": "a calculated one from the Materials Project", "space_group": "Imma", "cell": {"a": 7.202, "b": 7.491, "c": 10.159}, "sites": [["Cs", "4e", 0, 0.25, 0.6276], ["Ni", "4a", 0, 0, 0], ["Ni", "4c", 0.25, 0.25, 0.25], ["F", "4e", 0, 0.25, 0.3273], ["F", "4e", 0, 0.25, 0.9287], ["F", "16j", 0.1863, 0.0521, 0.1222]]}}, "notes_on_the_results": {"notes": ["The crystal's relaxation began in space group Imma with 18 atoms in the primitive cell, and ended within 0.03 Å of the higher symmetry of space group Fd-3m.", "Through its 6 F, Ni shares corners with 6 Ni (Ni–F–Ni 138°). That count leaves out Cs.", "No other structure of this formula was found to lie lower.", "Its electrons could fill whole bands, but these overlap the next by at least 0.75 eV."]}, "run_times": {"relaxation_and_ground_state": ["r²SCAN single point, 2 runs (18 atoms): 13 s (5×5×5 k-mesh, light settings) and 18 s (48 k-points, spin-polarised) on 4 vCPUs (AMD EPYC).", "r²SCAN single point, 6 runs (spin-polarised, light settings): from 8 s (18 atoms, 5×5×5 k-mesh) to 36 s (36 atoms, 64 k-points) on 16 vCPUs (AMD EPYC), summing to 1.9 min.", "r²SCAN relaxation, 4 runs (spin-polarised): from 20 s (18 atoms, 7×7×7 k-mesh, 2 steps) to 3.8 min (36 atoms, 72 k-points, 14 steps) on 16 vCPUs (AMD EPYC), summing to 6.7 min.", "r²SCAN single point with band energies, 2 runs (18 atoms, 7×7×7 k-mesh, spin-polarised): 17 s (bands at 4 k-points) and 40 s (bands at 153 k-points) on 16 vCPUs (AMD EPYC).", "Together these used 2.6 vCPU-hours."]}}